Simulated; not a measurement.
{"formula": "Y3Zn11", "space_group": "Immm", "property": "Bader charges", "method": {"name": "r²SCAN, with Bader's analysis of the density", "program": "our DFT code", "known_error": "In our tests on over 100 crystals, our DFT code's and VASP's mean charges of an element differed by 0.01 e in the median, and by about 0.3 e at most, in perchlorates, where our DFT code's match a calculation with all the electrons."}, "notes": ["Sites are numbered by element in the order of the structure's list, and are given only where an element's atoms differ by 0.05 e or more.", "A Bader charge is not an oxidation state: in a salt it's usually smaller, and in an alloy it also counts how the atoms share the space.", "Our own script averages the atoms' charges, and gives any maximum of the density on a bond between two like atoms of a non-metal or metalloid to those atoms.", "Electrons between the atoms, as in an electride, count as an atom's unless the density has a maximum there."], "structure": {"cell": {"a": 4.328, "b": 8.809, "c": 12.791}, "sites": [["Y", "2a", 0, 0, 0], ["Y", "4i", 0, 0, 0.2936], ["Zn", "2d", 0.5, 0, 0.5], ["Zn", "4h", 0, 0.1831, 0.5], ["Zn", "8l", 0, 0.2816, 0.1388], ["Zn", "8l", 0, 0.3598, 0.3428]], "relaxed_in": "r²SCAN", "starting_structure": "a calculated one from the Materials Project"}, "values": {"mean_charges_e": {"Y": 1.63, "Zn": -0.44}, "charges_of_unlike_sites_e": {"Y1": 1.67, "Y2": 1.61, "Zn1": -0.27, "Zn2": -0.23, "Zn3": -0.47, "Zn4": -0.57}, "mean_basin_volumes_Å3": {"Y": 16.0, "Zn": 17.8}}, "ground_state": {"method": "r²SCAN", "program": "our DFT code", "energy_above_hull_meV_per_atom": 0, "magnetic_order": "none"}, "run_times": {"this_property": ["Our DFT code, r²SCAN single point with Bader charges (14 atoms, 400 k-points): 21 s on 16 vCPUs (AMD EPYC)."]}}